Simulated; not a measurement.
{"material": "amorphous Ge₂₃Se₇₇", "family": "infrared chalcogenide glasses", "design": {"base": "Se", "second": "Ge", "second_percent": 23, "third": null, "third_percent": 0, "fourth": null, "fourth_percent": 0}, "nominal_atomic_percent": {"Ge": 23.0, "Se": 77.0}, "method": "One cell of this glass, which learned potentials quenched from the melt and DFT then relaxed. One cell's values scatter about the glass's. The melts were cooled under a load, which was chosen to bring six trial glasses near their measured densities. So fast a quench leaves more disorder than a real glass has, and the composition may really crystallise or unmix. VASP then calculated the cells in r²SCAN+rVV10 at one k-point, without spin. A cell counts as relaxed if no force is over 0.15 eV/Å. A learned potential proposes how the ions follow a strain or a field, and directions in which it slides are pinned. That can leave one cell's modulus a fifth too high. The moduli are Voigt's averages, an upper bound. Neighbours are counted within 0.4 Å of the sum of their covalent radii but not across four-membered rings, and their means are over the atoms. The mean bond length averages each kind of bond's median. The formation energy is from the elements' crystals and molecules, whose runs had their own cutoff and k-meshes, with no correction. The electrons' responses are plain r²SCAN's. The spectrum is of independent electrons on a finer mesh, with the empty bands raised by HSE06's shift. Tauc's line is fitted where α is 100,000 to 400,000 per cm. The index is at 1550 nm, from that spectrum alone. The index leaves out the defects' absorption, below the Tauc gap or under 0.25 eV in r²SCAN. A nearly gapless cell's index can be a fifth from the others'.", "check_against_measurements": {"summary": "Against measurements on chalcogenide films and glasses, this method's mean error, and its root-mean-square error in a change, were: density 3% low and 4% (32 cases, and 1 with no value); Young's modulus 14% low and 20% (32 cases); index 7% high and 11% (18 cases); dielectric constant κ 4% high and 24% (8 cases, and 2 with no value); Tauc gap 22% low and 29% (27 cases). Over amorphous materials of all sorts, they were 1% high and 2% for 50 bond lengths, and 1% high and 13% for 53 coordination numbers. Between like materials the Tauc gap did no better than predicting no change. There were too few cases to judge dielectric constant κ. No formation energy or thermal conductivity was compared.", "properties": {"density": {"bar": "met", "least_change_taken_as_resolved": "10%"}, "Young's modulus": {"bar": "missed, with an error in a change of 20%, against a bar of 13% and 44% for predicting no change", "least_change_taken_as_resolved": "22%"}, "refractive index": {"bar": "missed, with an error in a change of 11%, against a bar of 3.5% and 22% for predicting no change", "least_change_taken_as_resolved": "13%"}, "mean bond length": {"bar": "missed, with an error in a change of 2.7% among films, against a bar of 2% and 22% for predicting no change", "least_change_taken_as_resolved": "4%"}, "mean coordination number": {"bar": "missed, with an error in a change of 13% (15% among films), against a bar of 10% and 69% for predicting no change", "least_change_taken_as_resolved": "17%"}}, "failed": {"Tauc gap, between like materials": "an error in a change of 29%, against a bar of 9% and 24% for predicting no change"}}, "atoms_in_the_cell": {"Ge": 23, "Se": 77}, "density_g_per_cm3": 4.252, "youngs_modulus_gpa": 17.159, "mean_coordination": 2.46, "mean_bond_length_angstrom": 2.374, "formation_energy_ev_per_atom": -0.13, "bulk_modulus_gpa": 14.272, "shear_modulus_gpa": 6.601, "failures": [], "structure_from_the_learned_potential": {"cubic_cell_side_angstrom": 14.482, "positions_angstrom": {"Ge": [[10.33, 10.092, 0.928], [1.078, 7.337, 0.423], [11.211, 5.084, 4.23], [10.069, 5.372, 10.19], [8.332, 13.192, 1.007], [11.58, 2.641, 12.104], [0.061, 5.747, 2.788], [8.606, 11.245, 8.222], [2.076, 10.664, 0.769], [4.476, 10.482, 12.612], [10.991, 8.692, 8.832], [4.16, 5.242, 7.45], [3.335, 14.335, 7.061], [0.914, 14.103, 4.515], [11.938, 13.038, 0.919], [10.199, 3.881, 6.88], [9.417, 6.914, 1.88], [7.289, 3.338, 8.883], [6.591, 13.779, 12.245], [2.073, 8.115, 7.567], [5.56, 12.229, 6.679], [6.624, 4.302, 1.799], [5.771, 1.188, 0.63]], "Se": [[0.797, 8.807, 5.67], [13.191, 0.195, 14.16], [4.285, 4.383, 1.43], [6.517, 5.23, 5.142], [5.492, 7.182, 7.932], [9.831, 4.281, 12.286], [1.91, 7.271, 2.652], [5.417, 5.087, 12.009], [0.06, 12.532, 6.105], [1.155, 3.751, 3.507], [6.308, 11.408, 8.79], [4.702, 8.716, 10.978], [13.165, 0.924, 7.919], [2.801, 6.835, 13.354], [1.886, 5.77, 8.001], [8.101, 10.85, 1.391], [4.248, 9.772, 0.384], [0.274, 8.298, 10.832], [11.64, 4.341, 8.763], [5.632, 0.114, 6.525], [2.536, 14.479, 9.3], [9.087, 9.05, 7.455], [13.801, 5.753, 0.542], [3.197, 11.955, 6.829], [13.503, 3.949, 11.537], [0.324, 2.089, 2.084], [6.656, 11.446, 12.483], [6.25, 11.014, 4.777], [2.459, 3.119, 11.242], [11.757, 2.045, 14.4], [2.578, 11.824, 12.06], [6.328, 13.868, 2.063], [6.983, 0.0, 9.999], [7.994, 5.589, 9.062], [12.623, 7.552, 7.594], [8.505, 2.243, 7.157], [1.757, 9.523, 9.482], [13.546, 0.741, 3.502], [8.984, 12.916, 6.535], [13.35, 9.643, 6.63], [2.196, 10.921, 3.143], [9.824, 11.685, 10.216], [7.054, 6.597, 1.475], [7.579, 2.704, 0.333], [2.069, 1.33, 5.708], [4.153, 4.929, 5.125], [4.9, 3.299, 8.653], [4.182, 8.562, 6.573], [8.54, 11.716, 4.574], [4.78, 0.548, 13.059], [7.22, 3.399, 3.908], [11.865, 10.831, 9.408], [10.227, 7.962, 14.389], [11.658, 2.977, 5.254], [3.976, 2.104, 1.885], [10.88, 0.828, 10.709], [8.65, 14.214, 13.353], [0.204, 9.481, 14.432], [10.633, 7.562, 10.888], [11.248, 11.483, 13.747], [13.012, 6.61, 4.358], [6.97, 8.404, 11.373], [0.702, 2.866, 12.784], [12.997, 0.059, 10.092], [2.654, 13.236, 3.122], [13.305, 11.84, 2.376], [7.061, 6.39, 12.687], [9.576, 8.352, 3.663], [9.596, 5.906, 5.775], [10.443, 4.763, 2.019], [10.196, 14.058, 2.19], [1.644, 2.179, 9.282], [2.123, 12.782, 14.167], [11.602, 10.076, 2.944], [1.435, 6.399, 11.501], [7.713, 2.12, 10.884], [12.518, 13.67, 6.503]]}}, "structure_relaxed_by_dft": {"cubic_cell_side_angstrom": 14.466, "positions_angstrom": {"Ge": [[10.487, 10.1, 0.995], [1.116, 7.329, 0.465], [11.263, 5.031, 4.227], [10.112, 5.479, 10.24], [8.388, 13.112, 1.015], [11.515, 2.609, 11.929], [0.18, 5.736, 2.855], [8.588, 11.282, 8.322], [2.041, 10.631, 0.816], [4.353, 10.446, 12.566], [10.975, 8.747, 8.886], [4.175, 5.336, 7.513], [3.255, 14.276, 6.993], [0.834, 14.094, 4.444], [12.002, 13.119, 0.858], [10.087, 3.969, 6.876], [9.563, 6.893, 1.858], [7.403, 3.362, 9.036], [6.558, 13.712, 12.261], [2.041, 8.162, 7.577], [5.578, 12.261, 6.64], [6.781, 4.303, 1.79], [5.851, 1.143, 0.717]], "Se": [[0.754, 8.792, 5.654], [13.309, 0.205, 14.019], [4.437, 4.368, 1.41], [6.579, 5.213, 5.182], [5.542, 7.266, 7.842], [9.844, 4.302, 12.282], [2.009, 7.285, 2.683], [4.74, 5.064, 11.325], [0.02, 12.452, 5.975], [1.307, 3.745, 3.511], [6.255, 11.447, 8.777], [4.563, 8.76, 10.847], [13.137, 0.86, 7.912], [2.656, 6.907, 13.166], [1.927, 5.83, 8.117], [8.226, 10.777, 1.429], [4.176, 9.647, 0.335], [0.094, 8.517, 10.843], [11.617, 4.467, 8.732], [5.554, 0.173, 6.477], [2.447, 14.314, 9.225], [9.058, 9.099, 7.517], [13.886, 5.685, 0.611], [3.213, 11.899, 6.724], [13.445, 3.693, 11.041], [0.379, 2.142, 2.075], [6.565, 11.374, 12.501], [6.35, 11.046, 4.777], [2.389, 2.95, 11.22], [11.964, 2.125, 14.222], [2.458, 11.807, 12.084], [6.385, 13.758, 2.096], [6.943, 0.007, 10.019], [8.034, 5.632, 9.085], [12.554, 7.535, 7.616], [8.437, 2.261, 7.229], [1.686, 9.583, 9.485], [13.486, 0.861, 3.474], [8.987, 12.952, 6.636], [13.275, 9.613, 6.618], [2.271, 10.958, 3.187], [9.781, 11.636, 10.352], [7.264, 6.538, 1.214], [7.704, 2.597, 0.402], [1.967, 1.322, 5.699], [4.237, 4.653, 5.279], [4.95, 3.57, 9.049], [4.13, 8.592, 6.515], [8.687, 11.689, 4.704], [4.81, 0.553, 13.133], [7.347, 3.426, 3.913], [11.834, 10.904, 9.439], [10.497, 7.974, 14.433], [11.567, 2.931, 5.326], [4.108, 2.126, 2.001], [10.758, 0.751, 10.637], [8.665, 14.07, 13.31], [0.128, 9.44, 0.088], [10.597, 7.659, 10.964], [11.315, 11.489, 13.74], [13.085, 6.524, 4.443], [6.749, 8.217, 11.495], [0.53, 2.89, 12.679], [12.886, 14.412, 10.065], [2.603, 13.283, 3.039], [13.405, 11.932, 2.319], [6.481, 5.99, 12.383], [9.642, 8.272, 3.698], [9.606, 6.012, 5.667], [10.556, 4.715, 1.997], [10.249, 14.11, 2.118], [1.627, 2.066, 9.212], [2.122, 12.758, 14.225], [11.765, 10.234, 3.006], [0.926, 6.491, 11.637], [7.726, 2.092, 11.011], [12.502, 13.635, 6.429]]}}, "run_times": ["melt and quench on a learned NEP in LAMMPS, and an anneal on PET-MAD-S 1.6, 6 runs (100 atoms): 791 to 1,201 s each on 4 vCPUs (AMD EPYC).", "r²SCAN+rVV10 relaxation in VASP, 6 runs (100 atoms): 435 to 1,938 s each on 16 vCPUs (AMD EPYC, Intel Xeon).", "r²SCAN response to a field in VASP, 4 runs (100 atoms): 1,221 to 2,270 s each on 16 vCPUs (AMD EPYC, Intel Xeon).", "r²SCAN+rVV10 force constants in VASP, 4 runs (100 atoms): 515 to 1,366 s each on 16 vCPUs (AMD EPYC, Intel Xeon).", "r²SCAN+rVV10 elastic constants in VASP, 6 runs (100 atoms): 712 to 1,521 s each on 16 vCPUs (AMD EPYC).", "HSE06 levels in VASP, 4 runs (100 atoms): 158 to 204 s each on 16 vCPUs (AMD EPYC, Intel Xeon).", "r²SCAN optical spectrum in VASP, 4 runs (100 atoms): 534 to 703 s each on 16 vCPUs (AMD EPYC)."]}